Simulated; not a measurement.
{"material": "amorphous Si₅₈Y₃₀B₁₂ oxide", "family": "silicate glasses and oxynitrides", "design": {"base": "Si", "second": "B", "second_percent": 12, "third": "Y", "third_percent": 30, "fourth": null, "fourth_percent": 0, "nitrogen": 0}, "nominal_atomic_percent": {"B": 4.3, "O": 64.16, "Si": 20.79, "Y": 10.75}, "method": "One cell of this glass, which learned potentials quenched from the melt and DFT then relaxed. One cell's values scatter about the glass's. Springs kept the hot anions from pairing. So fast a quench leaves more disorder than a real glass has, and the composition may really crystallise or unmix. VASP then calculated the cells in r²SCAN+rVV10 at one k-point, without spin. A cell counts as relaxed if no force is over 0.15 eV/Å. A learned potential proposes how the ions follow a strain or a field, and directions in which it slides are pinned. That can leave one cell's modulus a fifth too high. The moduli are Voigt's averages, an upper bound. Neighbours are counted within 1.32 times the cation's usual distance to its three nearest anions, and their means are over the cations. The mean bond length averages each kind of bond's median. The formation energy is from the elements' crystals and molecules, whose runs had their own cutoff and k-meshes, with no correction. The electrons' responses are plain r²SCAN's. The spectrum is of independent electrons on a finer mesh, with the empty bands raised by HSE06's shift. Tauc's line is fitted where α is 30,000 to 200,000 per cm, and no gap is given where it ends well below the cells' lowest transitions. The index is at 633 nm, from ε∞ in a finite field, with that spectrum's dispersion.", "check_against_measurements": {"summary": "Against measurements on dense films and bulk glasses of oxides and oxynitrides, this method's mean error, and its root-mean-square error in a change, were: density 1% low and 5% (45 cases); Young's modulus 18% low and 21% (29 cases); index 1% high and 3% (34 cases); dielectric constant κ 3% low and 37% (76 cases); Tauc gap 13% low and 23% (31 cases, and 1 with no value). Over amorphous materials of all sorts, they were 1% high and 2% for 50 bond lengths, and 1% high and 13% for 53 coordination numbers. No formation energy or thermal conductivity was compared.", "properties": {"density": {"bar": "met", "least_change_taken_as_resolved": "12%"}, "Young's modulus": {"bar": "missed, with an error in a change of 21% (23% among films), against a bar of 11% and 64% for predicting no change", "least_change_taken_as_resolved": "26%"}, "refractive index": {"bar": "missed, with an error in a change of 4.1% among films, against a bar of 3.5% and 19% for predicting no change", "least_change_taken_as_resolved": "7%"}, "dielectric constant κ": {"bar": "missed, with an error in a change of 37% (45% among films), against a bar of 15% and 90% for predicting no change", "least_change_taken_as_resolved": "57%"}, "Tauc gap": {"bar": "missed, with an error in a change of 23%, against a bar of 9% and 39% for predicting no change", "least_change_taken_as_resolved": "26%"}, "mean bond length": {"bar": "missed, with an error in a change of 2.7% among films, against a bar of 2% and 22% for predicting no change", "least_change_taken_as_resolved": "4%"}, "mean coordination number": {"bar": "missed, with an error in a change of 13% (15% among films), against a bar of 10% and 69% for predicting no change", "least_change_taken_as_resolved": "17%"}}}, "atoms_in_the_cell": {"B": 4, "O": 63, "Si": 21, "Y": 10}, "density_g_per_cm3": 3.099, "youngs_modulus_gpa": 77.882, "mean_coordination": 4.629, "mean_bond_length_angstrom": 1.886, "formation_energy_ev_per_atom": -3.183, "static_dielectric_constant": 6.547, "refractive_index": 1.618, "tauc_gap_ev": 6.885, "bulk_modulus_gpa": 54.118, "shear_modulus_gpa": 30.902, "electronic_dielectric_constant": 2.579, "hse06_gap_between_levels_at_gamma_ev": 6.154, "failures": [], "structure_from_the_learned_potential": {"cubic_cell_side_angstrom": 11.089, "positions_angstrom": {"B": [[2.332, 1.234, 6.246], [3.777, 3.669, 2.182], [8.287, 6.186, 7.009], [6.866, 8.178, 7.139]], "O": [[11.057, 0.592, 8.596], [1.865, 6.768, 0.804], [9.564, 5.589, 7.086], [10.97, 8.459, 0.326], [8.147, 4.364, 9.168], [6.955, 1.528, 3.849], [6.971, 9.512, 7.566], [8.586, 0.38, 9.354], [3.584, 4.157, 3.621], [6.486, 1.111, 6.995], [0.74, 4.456, 6.258], [8.652, 3.032, 5.204], [5.237, 3.331, 2.207], [10.81, 6.716, 2.288], [0.976, 3.087, 8.432], [1.575, 5.811, 3.855], [3.546, 1.444, 5.707], [6.21, 10.17, 5.202], [4.518, 1.062, 9.647], [0.423, 7.109, 6.399], [3.729, 6.266, 5.403], [0.093, 4.018, 2.484], [5.774, 7.595, 6.672], [6.269, 5.797, 2.427], [3.216, 4.098, 7.499], [8.144, 7.553, 7.225], [3.48, 5.897, 10.133], [2.813, 10.063, 9.571], [5.545, 3.518, 6.079], [3.517, 0.003, 0.785], [5.721, 8.419, 3.063], [1.359, 8.836, 2.396], [10.224, 2.434, 10.347], [3.417, 4.626, 1.245], [10.868, 7.991, 8.824], [8.671, 10.875, 6.293], [10.211, 5.574, 4.505], [2.026, 0.26, 2.919], [1.106, 5.668, 8.437], [2.442, 1.096, 7.687], [9.49, 2.368, 7.778], [2.336, 7.981, 8.022], [5.798, 3.656, 8.74], [1.947, 1.352, 10.245], [3.831, 6.75, 2.918], [3.019, 2.382, 1.996], [1.119, 1.292, 5.733], [4.674, 0.51, 3.042], [4.047, 9.745, 7.176], [5.129, 7.336, 0.66], [10.809, 0.642, 1.403], [9.548, 1.566, 3.461], [1.256, 4.35, 10.861], [6.691, 4.279, 0.268], [7.252, 5.414, 6.731], [2.32, 9.454, 4.726], [6.001, 6.055, 9.516], [8.599, 10.426, 2.429], [7.825, 3.658, 2.626], [4.575, 8.164, 9.304], [8.693, 8.533, 10.04], [10.908, 10.488, 3.821], [9.923, 6.172, 10.585]], "Si": [[1.39, 9.98, 3.548], [10.018, 7.723, 10.336], [3.354, 0.762, 2.193], [6.678, 4.559, 9.772], [0.72, 7.697, 1.475], [6.521, 4.294, 1.868], [3.486, 9.063, 8.484], [7.031, 10.785, 6.454], [4.777, 6.884, 10.248], [9.692, 1.474, 9.149], [8.216, 2.518, 3.729], [5.274, 7.095, 2.264], [1.666, 4.325, 7.597], [3.308, 0.324, 10.319], [10.796, 5.699, 5.978], [2.424, 5.37, 0.204], [0.934, 7.256, 7.941], [0.122, 5.437, 3.192], [1.302, 1.507, 8.758], [9.96, 0.128, 2.629], [3.169, 5.718, 3.981]], "Y": [[5.017, 5.434, 7.014], [4.58, 2.022, 7.751], [4.282, 8.723, 5.276], [0.688, 2.513, 1.067], [6.596, 10.459, 3.082], [10.329, 4.474, 9.497], [4.952, 2.394, 4.36], [9.131, 9.667, 8.356], [7.562, 3.254, 7.146], [10.123, 1.35, 5.716]]}}, "structure_relaxed_by_dft": {"cubic_cell_side_angstrom": 11.067, "positions_angstrom": {"B": [[2.344, 1.218, 6.235], [3.769, 3.655, 2.188], [8.269, 6.18, 7.011], [6.847, 8.171, 7.12]], "O": [[11.012, 0.574, 8.598], [1.881, 6.755, 0.807], [9.55, 5.579, 7.087], [10.995, 8.468, 0.32], [8.14, 4.35, 9.155], [6.962, 1.518, 3.815], [6.947, 9.509, 7.541], [8.516, 0.413, 9.325], [3.561, 4.137, 3.631], [6.469, 1.122, 6.961], [0.73, 4.437, 6.239], [8.651, 3.018, 5.183], [5.235, 3.323, 2.226], [10.777, 6.704, 2.263], [0.971, 3.072, 8.414], [1.547, 5.795, 3.845], [3.568, 1.425, 5.716], [6.207, 10.158, 5.161], [4.519, 1.022, 9.65], [0.421, 7.094, 6.362], [3.689, 6.251, 5.412], [0.072, 3.999, 2.48], [5.758, 7.589, 6.638], [6.248, 5.797, 2.433], [3.212, 4.069, 7.477], [8.128, 7.55, 7.229], [3.484, 5.876, 10.097], [2.78, 10.026, 9.554], [5.543, 3.519, 6.059], [3.469, 11.043, 0.802], [5.679, 8.414, 3.066], [1.36, 8.806, 2.439], [10.197, 2.435, 10.33], [3.422, 4.608, 1.239], [10.862, 7.992, 8.794], [8.657, 10.858, 6.272], [10.162, 5.558, 4.491], [2.023, 0.249, 2.961], [1.119, 5.665, 8.406], [2.429, 1.072, 7.682], [9.486, 2.368, 7.748], [2.351, 7.97, 7.96], [5.781, 3.653, 8.721], [1.938, 1.343, 10.228], [3.805, 6.727, 2.919], [3.015, 2.364, 2.0], [1.135, 1.307, 5.715], [4.662, 0.487, 3.052], [4.063, 9.767, 7.167], [5.097, 7.329, 0.659], [10.826, 0.603, 1.383], [9.551, 1.574, 3.417], [1.259, 4.338, 10.829], [6.655, 4.27, 0.269], [7.234, 5.406, 6.737], [2.282, 9.433, 4.791], [6.009, 6.059, 9.497], [8.601, 10.388, 2.418], [7.826, 3.671, 2.612], [4.574, 8.157, 9.271], [8.694, 8.548, 10.044], [10.878, 10.483, 3.846], [9.928, 6.183, 10.564]], "Si": [[1.379, 9.953, 3.589], [10.026, 7.735, 10.32], [3.336, 0.744, 2.209], [6.666, 4.554, 9.751], [0.736, 7.687, 1.479], [6.506, 4.296, 1.87], [3.484, 9.057, 8.456], [7.015, 10.773, 6.421], [4.772, 6.876, 10.217], [9.651, 1.484, 9.13], [8.218, 2.518, 3.701], [5.243, 7.087, 2.263], [1.661, 4.308, 7.576], [3.285, 0.304, 10.311], [10.763, 5.681, 5.958], [2.431, 5.355, 0.2], [0.941, 7.25, 7.902], [0.097, 5.426, 3.178], [1.284, 1.492, 8.743], [9.96, 0.12, 2.613], [3.142, 5.699, 3.988]], "Y": [[5.001, 5.424, 6.995], [4.579, 2.006, 7.762], [4.277, 8.738, 5.26], [0.686, 2.505, 1.061], [6.592, 10.431, 3.02], [10.313, 4.481, 9.48], [4.959, 2.372, 4.363], [9.106, 9.672, 8.351], [7.555, 3.246, 7.113], [10.121, 1.333, 5.676]]}}, "run_times": ["melt and quench on the learned potential PET-MAD-S 1.6 (with VASP's single points, to correct its pressure), 6 runs (98 to 103 atoms): 6,196 to 7,211 s each on 4 vCPUs (AMD EPYC).", "r²SCAN+rVV10 relaxation in VASP, 6 runs (98 to 103 atoms): 332 to 748 s each on 16 vCPUs (AMD EPYC, Intel Xeon).", "r²SCAN response to a field in VASP, 4 runs (98 to 103 atoms): 1,384 to 1,997 s each on 16 vCPUs (AMD EPYC, Intel Xeon).", "r²SCAN+rVV10 force constants in VASP, 4 runs (98 to 103 atoms): 618 to 797 s each on 16 vCPUs (AMD EPYC).", "r²SCAN+rVV10 elastic constants in VASP, 6 runs (98 to 103 atoms): 671 to 1,263 s each on 16 vCPUs (AMD EPYC, Intel Xeon).", "HSE06 levels in VASP, 4 runs (98 to 103 atoms): 152 to 240 s each on 16 vCPUs (AMD EPYC, Intel Xeon).", "r²SCAN optical spectrum in VASP, 4 runs (98 to 103 atoms): 650 to 972 s each on 16 vCPUs (AMD EPYC).", "r²SCAN response to a field in VASP (again, by damped steps, as the Born charges had missed their sum rule) (98 atoms): 3,608 s on 16 vCPUs (AMD EPYC)."]}